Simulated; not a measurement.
{"formula": "Rb3SmEr2S6", "space_group": "C2/m", "property": "band gap", "method": {"name": "HSE06, without phonons or spin–orbit coupling", "program": "our DFT code", "known_error": "In our tests on six semiconductors with 4f electrons in the core, HSE06's gap was narrower than the measured one, mostly an edge of absorption, by 0.35 eV on average and by up to 0.6."}, "notes": ["HSE06's band edges were sought on its k-mesh, at points where the ground state's bands lie at or near their edges, and where its own levels pointed to a narrower gap. So a place that symmetry doesn't fix is usually taken from those bands, and is only rough.", "Real 4f levels can lie within the gap, and absorb light below it.", "Coordinates of k are in the reciprocal axes of the conventional cell.", "The remaining notes are on the crystal's structure and ground state.", "Sm and Er are calculated as trivalent, with their 4f electrons held in the core, so those moments and levels are left out. Their PAW files are pslibrary's, regenerated with an added f projector that was set by agreement with VASP.", "Sm's empty 4f level may really lie below the conduction band, and narrow the gap."], "values": {"band_gap_eV": 3.19, "gap_type": "indirect", "valence_top_at": "Γ", "conduction_bottom_at": "zone-boundary point k = (0, 1, 0)", "least_direct_gap_eV": 3.59, "least_direct_gap_at": "near k = (0.49, 0.35, −0.47)"}, "structure": {"cell": {"a": 7.002, "b": 12.127, "c": 7.961, "beta": 107.06}, "sites": [["Rb", "2a", 0, 0, 0], ["Rb", "4g", 0, 0.3349, 0], ["Sm", "2d", 0, 0.5, 0.5], ["Er", "4h", 0, 0.1668, 0.5], ["S", "4i", 0.2234, 0, 0.6934], ["S", "8j", 0.2353, 0.3294, 0.694]], "relaxed_in": "r²SCAN+rVV10", "starting_structure": "a calculated one from the Alexandria database"}, "ground_state": {"method": "r²SCAN+rVV10", "program": "our DFT code", "energy_above_hull_meV_per_atom": 3, "band_gap_eV": 2.59, "magnetic_order_without_4f_moments": "none"}, "run_times": {"this_property": ["Our DFT code, HSE06 single point with band energies (12 atoms, 30 k-points, bands at 5 k-points): 2.8 min on 16 vCPUs (Intel Xeon)."]}}